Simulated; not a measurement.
{"formula": "Na3PmDy2Te6", "space_group": "C2/m", "property": "relaxed structure and formation energy", "method": {"name": "r²SCAN+rVV10", "program": "our DFT code"}, "notes": ["A learned potential took the relaxation's first steps, and DFT finished it. No distortion of lower symmetry was looked for, except any that an order of spins or orbitals brings, so the crystal may be unstable against one.", "The values with spin–orbit coupling rest on a further run, with no atom moved. All the others leave it out. In our tests on six compounds, our DFT code and VASP differed by 0.01 eV per atom on average in the coupling's effect on the formation energy.", "The hull is built from a list of measured and predicted phases of these elements, in the same method. Most of those were relaxed by a learned potential and then loosely by DFT, which in a few left the potential's cell as it was.", "The density takes Pm's mass number as 145.", "A label such as Na1 counts that element's sites, in the structure's order.", "The formation energy is relative to bcc Na, double hcp Pm, hcp Dy (taken without spin, though weak 5d moments would lower that metal by about 20 meV per atom in r²SCAN with 4f frozen) and trigonal Te.", "Our list of phases has no other structure of this formula, so none was compared.", "Pm and Dy are calculated as trivalent, with their 4f electrons held in the core, so those moments and levels are left out. Their PAW files are pslibrary's, regenerated with an added f projector that was set by agreement with VASP.", "Holding 4f in the core leaves false steps in formation energy from one lanthanide to the next. The energy above the hull mostly cancels these steps. A frozen 4f shell overstates the lanthanides' contraction. In our r²SCAN tests against measured cells, insulators' volumes were typically 2% too large with Pr or Nd and 1 to 2% too small with Dy to Tm, against 0.5% too large with Y, La or Lu.", "Promethium has no stable isotope, so this crystal is radioactive.", "The gap in r²SCAN+rVV10 is typically 20 to 30% too narrow, by our tests.", "With spin–orbit coupling a gap in r²SCAN+rVV10 is usually too narrow, so it needn't be nearer the real one than the gap without.", "Its values with spin–orbit coupling are our DFT code's without it, plus the changes that VASP finds in r²SCAN, since our DFT code can't add it with our PAW files that hold 4f electrons in the core."], "values": {"formation_energy_eV_per_atom": -1.571, "energy_above_hull_meV_per_atom": 1, "band_gap_eV": 1.41, "gap_is_direct": false, "least_direct_gap_eV": 2.01, "density_g_per_cm3": 5.74, "volume_Å3_per_atom": 31.42, "magnetic_order_without_4f_moments": "none", "formation_energy_with_spin_orbit_eV_per_atom": -1.557, "band_gap_with_spin_orbit_eV": 1.11, "least_direct_gap_with_spin_orbit_eV": 1.88, "dimensions_of_bonding": 3, "is_polar": false, "nearest_neighbours_Å": {"Dy–Te": 3.08, "Pm–Te": 3.14, "Na–Te": 3.18}, "neighbours": {"Na1": "6 Te (2 at 3.18 and 4 at 3.23 Å) [NaTe₆ octahedron, angles 86 to 94°]", "Na2": "6 Te (2 at 3.20, 2 at 3.21 and 2 at 3.23 Å) [NaTe₆ octahedron, angles 86 to 95°]", "Pm": "6 Te at 3.14 Å [PmTe₆ octahedron]", "Dy": "6 Te at 3.08 Å [DyTe₆ octahedron]", "Te1": "2 Dy at 3.08 Å, 1 Pm at 3.14 Å and 3 Na (1 at 3.18 and 2 at 3.21 Å)", "Te2": "2 Dy at 3.08 Å, 1 Pm at 3.14 Å and 3 Na (1 at 3.20 and 2 at 3.23 Å)"}, "lowest_mixture_of_other_formulas": [{"formula": "NaDyTe2", "space_group": "R-3m", "share_of_atoms": 0.667, "formation_energy_eV_per_atom": -1.569, "structure_is_by_analogy": true}, {"formula": "NaPmTe2", "space_group": "R-3m", "share_of_atoms": 0.333, "formation_energy_eV_per_atom": -1.58, "structure_is_by_analogy": true}], "energy_above_that_mixture_meV_per_atom": 1}, "structure": {"cell": {"a": 7.656, "b": 13.263, "c": 7.854, "beta": 108.97}, "sites": [["Na", "2a", 0, 0, 0], ["Na", "4g", 0, 0.3356, 0], ["Pm", "2d", 0, 0.5, 0.5], ["Dy", "4h", 0, 0.167, 0.5], ["Te", "4i", 0.2394, 0, 0.7371], ["Te", "8j", 0.249, 0.3303, 0.7374]], "relaxed_in": "r²SCAN+rVV10", "before_relaxation": {"source": "a calculated one from the Alexandria database", "space_group": "C2/m", "cell": {"a": 7.722, "b": 13.379, "c": 7.994, "beta": 108.8}, "sites": [["Na", "2a", 0, 0, 0], ["Na", "4g", 0, 0.3351, 0], ["Pm", "2d", 0, 0.5, 0.5], ["Dy", "4h", 0, 0.167, 0.5], ["Te", "4i", 0.2386, 0, 0.7338], ["Te", "8j", 0.2477, 0.3304, 0.7339]]}}, "notes_on_the_results": {"notes": ["Through its 6 Te, each Na shares edges with 6 Na, 2 Pm and 4 Dy, and corners with 2 Pm and 4 Dy. Through its 6 Te, Pm shares edges with 6 Na and 6 Dy, and corners with 6 Na. Through its 6 Te, Dy shares edges with 6 Na, 3 Pm and 3 Dy, and corners with 6 Na.", "No moments survive from a start with parallel spins.", "The band gap is indirect, from Γ to the zone-boundary point k = (0.5, 0.5, −0.5). The least direct gap lies at a point near k = (0, 0.8, 0). Here k is in the reciprocal axes of the conventional cell.", "In VASP's r²SCAN, the gap with spin–orbit coupling is 1.14 eV, against 1.45 eV without it. Its band edges weren't searched for again with spin–orbit coupling, so its gap with that may be too wide."], "on_the_method": {"known_error": "On compounds with a large volume per atom in our tests, it missed measured formation enthalpies by 0.06 eV per atom and volumes by 1.7% on average. Its competing phases and elements may have used any of our builds. Put on one zero, their energies agreed within 0.13 meV per atom in nine of ten, but about one magnetic run in fifty ended in another state."}}, "run_times": {"relaxation_and_ground_state": ["The learned potential PET-OMat, first guess at the structure, which DFT may not use (12 atoms): 10 s on 4 vCPUs (AMD EPYC).", "Our DFT code, r²SCAN+rVV10 single point (12 atoms, 3×3×3 k-mesh, spin-polarised): 24 s on 4 vCPUs (Intel Xeon).", "Our DFT code, r²SCAN+rVV10 single point (12 atoms, 108 k-points): 7 s on 16 vCPUs (Intel Xeon).", "Our DFT code, r²SCAN+rVV10 relaxation (12 atoms, 3×3×3 k-mesh, 5 steps): 20 s on 16 vCPUs (Intel Xeon).", "Our DFT code, r²SCAN+rVV10 single point with band energies, 3 runs (12 atoms, 3×3×3 k-mesh): from 7 s (bands at 30 k-points) to 16 s (bands at 48 k-points) on 16 vCPUs (Intel Xeon), summing to 32 s."]}}